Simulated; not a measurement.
{"formula": "Cs2RbPb2Cl7", "space_group": "I4/mmm", "property": "electric field gradients and quadrupole couplings", "method": {"name": "r²SCAN+rVV10", "program": "dft", "known_error": "In our tests on 74 crystals, 83 quadrupole couplings of various elements lay typically 10% from the measured ones, and within 25% four times in five, though small ones can be far off."}, "notes": ["The gradients are for atoms at rest. Vzz is the tensor's principal value of largest size. A coupling is the size of eQVzz/h, for the isotope's tabulated quadrupole moment Q (Stone, IAEA, INDC(NDS)-0833, 2021). A site's number counts its element's sites in the structure's order.", "Spin–orbit coupling is left out, which can move the gradients at and beside Pb. In our tests it moved some heavy elements' by next to nothing, and Bi's in Bi₂Se₃ by over half.", "We haven't compared a gradient at Pb with measurement, so the known error doesn't cover it.", "The remaining notes are on the crystal's structure and ground state.", "Without spin–orbit coupling, the gap in r²SCAN+rVV10 of a halide of Tl or Pb is typically about 10% too narrow.", "With spin–orbit coupling a gap in r²SCAN+rVV10 is usually too narrow, so it needn't be nearer the real one than the gap without."], "values": {"sites": {"Cs": {"Vzz_1e21_V_per_m2": -4.43, "asymmetry": 0.0, "isotope": "133Cs", "quadrupole_coupling_size_MHz": 0.367, "highest_NQR_line_MHz": 0.079}, "Rb": {"Vzz_1e21_V_per_m2": 0.69, "asymmetry": 0.0, "isotope": "87Rb", "quadrupole_coupling_size_MHz": 2.24, "highest_NQR_line_MHz": 1.12}, "Pb": {"Vzz_1e21_V_per_m2": -4.39, "asymmetry": 0.0}, "Cl1": {"Vzz_1e21_V_per_m2": 7.9, "asymmetry": 0.0, "Vzz_axis": "along c (towards a neighbouring Pb)", "isotope": "35Cl", "quadrupole_coupling_size_MHz": 15.6, "highest_NQR_line_MHz": 7.8}, "Cl2": {"Vzz_1e21_V_per_m2": 3.75, "asymmetry": 0.0, "Vzz_axis": "along c (towards a neighbouring Pb)", "isotope": "35Cl", "quadrupole_coupling_size_MHz": 7.41, "highest_NQR_line_MHz": 3.71}, "Cl3": {"Vzz_1e21_V_per_m2": 7.19, "asymmetry": 0.15, "Vzz_axis": "at right angles to c (towards a neighbouring Pb)", "isotope": "35Cl", "quadrupole_coupling_size_MHz": 14.2, "highest_NQR_line_MHz": 7.13}}}, "structure": {"cell": {"a": 5.593, "c": 28.097}, "sites": [["Cs", "4e", 0, 0, 0.1791], ["Rb", "2a", 0, 0, 0], ["Pb", "4e", 0, 0, 0.3994], ["Cl", "2b", 0, 0, 0.5], ["Cl", "4e", 0, 0, 0.2988], ["Cl", "8g", 0, 0.5, 0.0926]], "relaxed_in": "r²SCAN+rVV10", "starting_structure": "a calculated one from the Alexandria database"}, "ground_state": {"method": "r²SCAN+rVV10", "program": "dft", "energy_above_hull_meV_per_atom": 49, "magnetic_order": "none"}, "notes_on_the_results": {"notes": ["By Löwdin's projections, Cl1's p orbital along the axis of Vzz holds 1.71 electrons, and the two across it 1.94 each on average; Cl2's p orbital along the axis of Vzz holds 1.76 electrons, and the two across it 1.88 each on average; Cl3's p orbital along the axis of Vzz holds 1.71 electrons, and the two across it 1.90 each on average. These counts move charge from anions to cations, so they compare only between sites with like neighbours, and to about 0.03 electron. In our tests such counts followed large changes of a gradient, but not always those of about 10%."]}, "run_times": {"this_property": ["r²SCAN+rVV10 single point with electric field gradients (12 atoms, 100 k-points): 28 s on 4 vCPUs (Intel Xeon).", "r²SCAN+rVV10 single point (12 atoms, 100 k-points): 23 s on 4 vCPUs (AMD EPYC).", "Together these used 3.4 vCPU-minutes."]}}